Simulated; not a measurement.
{"material": "amorphous SiO₂/largely crystalline HfO₂ with an oxide layer of 75% Ga and 25% Sn", "family": "dipole layers between amorphous silica and largely crystalline hafnia", "design": {"dopant": "Ga", "codopant": "Sn", "share": 25}, "added_cations_1e14_per_cm2": {"Ga": 5.44, "Sn": 1.81}, "method": "Learned potentials made this structure. NEP89 quenched the two films, and PET-MAD relaxed them, and then, with every mass set to 25 u, melted the middle of the stack at 5000 K, held it at 3200 K for 4.5 ps, cooled it to 1400 K in 9 ps and then to 100 K, and relaxed it. r²SCAN at 500 eV (PAW, Γ point, dipole correction) then relaxed it for up to 12 steps, towards 0.12 eV/Å. Atoms tagged 0 stayed where the potentials put them, and those tagged 2 moved as one body. The undoped stacks' and crystalline oxides' values were calculated beforehand in the DFT code, with the same PAW files. A threshold shift is the vacuum step of a blank, which is the same stack with a layer of HfO₂, less this stack's.", "check_against_measurements": "This method missed its check: for six elements, differences between mean shifts were 0.32 V off, where 0.25 was allowed and predicting no change gives 0.44. That supports a large change's direction, and not its size. The other quantities are unchecked. No measured shift was compared for Ga. No measured shift was compared for Sn.", "limits": "There is no silicon channel, gate metal or fixed charge, and the layer was put at the interface by hand. The potentials have no explicit long-range electrostatics. PET-MAD's energies favour large dipoles more than r²SCAN's do, so it probably exaggerates differences between layers. The slab's free faces can set its gap. The melt's height is fixed by an assumed volume for each oxide, which the added thickness mostly repeats.", "note": "This is one small glass. Its step scatters from glass to glass by 0.6 to 1.2 V, depending on the layer, so only the mean of many is a prediction. A state's shares are as the DFT code divides it among the atoms, and another division would give other shares.", "zero_of_the_shifts": "The blank only adds HfO₂ to HfO₂, which should shift nothing, yet its vacuum step lies 0.26 ± 0.05 V from that of the stack with no layer, for an unknown cause. So the zero of these shifts is unsure by about that much, and those from the blank were mostly more negative than the measured ones.", "threshold_shift_of_all_cells_V": {"mean": 0.078, "standard_error": 0.067, "cells": 119, "mean_from_the_stack_with_no_layer": 0.344}, "r2SCAN": {"vacuum_step_hafnia_less_silica_eV": -1.066, "slab_gap_eV": 3.471, "highest_filled_state_shares": {"O": 0.94, "Si": 0.0, "Hf": 0.06, "Ga": 0.0, "Sn": 0.0}, "lowest_empty_state_shares": {"O": 0.56, "Si": 0.04, "Hf": 0.07, "Ga": 0.16, "Sn": 0.18}, "threshold_shift_V": -0.518, "largest_force_left_eV_per_angstrom": 0.104, "dopants": {"Ga": {"effective_coordination_number": 4.33, "oxygen_bond_angstrom": 1.895, "share_of_its_oxygens_on_Si": 0.15, "share_of_its_oxygens_on_Hf": 0.75}, "Sn": {"effective_coordination_number": 4.94, "oxygen_bond_angstrom": 2.024, "share_of_its_oxygens_on_Si": 0.45, "share_of_its_oxygens_on_Hf": 0.45}}, "Si_O_Si_bridges": 45, "oxygens_on_one_Si": 6, "O_O_bonds": 0}, "structure_from_the_learned_potentials": {"cell_angstrom": [10.5, 10.5, 29.0], "elements": "O O Si O O O O Si O O O Si O O O Si O Si Si O O O O O O O Si O Si Si O O O Si O O Si O Si O Si O O O O Si O O Si O Si O O O O Si O O Si O O Si Si O O Si Si O Si Si O O O Hf O Hf O Hf Hf Hf Hf Hf O O O O O Hf O O O O O O O Hf O Hf O Hf O Hf O O Hf O Hf O Hf O O O Hf O O O O Hf O O O O O Hf O Hf Hf O O O Hf O Hf O O O O Hf O Hf O O O O Ga O O O O O Ga O O O Ga O O Ga O Ga O O Ga Sn Sn", "tags": "011101100111100111110100110110010101000001100110000011000111101100001101111222121222221211121211222122211122121111222122121211211211111122222121111111111111111111111", "positions_angstrom": [[8.967, 6.445, 8.398], [9.992, 10.448, 13.326], [1.541, 1.927, 11.042], [4.983, 6.583, 10.116], [9.405, 0.626, 8.284], [8.292, 6.169, 12.624], [9.107, 4.891, 10.463], [9.169, 3.607, 6.529], [5.308, 5.463, 5.571], [5.735, 8.068, 16.961], [8.021, 8.876, 12.743], [7.52, 7.482, 12.076], [3.416, 7.867, 11.818], [7.286, 8.563, 8.162], [1.901, 3.538, 7.811], [1.054, 0.34, 13.423], [8.74, 0.191, 10.926], [2.0, 4.322, 9.202], [9.794, 10.465, 9.708], [2.76, 9.55, 9.928], [4.008, 9.13, 7.651], [3.578, 4.693, 9.356], [6.119, 5.39, 8.003], [0.86, 5.498, 9.072], [4.568, 10.239, 11.649], [7.564, 1.032, 13.08], [3.455, 10.267, 8.646], [7.676, 3.581, 12.266], [3.173, 9.402, 11.5], [6.698, 5.622, 6.451], [3.082, 10.198, 5.489], [0.624, 0.793, 10.294], [2.336, 0.606, 7.823], [8.563, 10.39, 12.514], [7.866, 4.524, 6.104], [1.152, 1.877, 12.707], [9.377, 0.523, 6.657], [7.292, 7.122, 6.096], [1.704, 3.716, 6.209], [3.676, 7.601, 5.355], [1.979, 0.696, 6.228], [1.991, 9.917, 12.49], [5.948, 7.325, 12.417], [3.804, 6.419, 7.535], [4.608, 0.813, 9.169], [3.534, 5.413, 14.158], [5.86, 2.015, 11.248], [8.884, 2.026, 6.205], [8.414, 7.812, 9.073], [9.402, 3.874, 8.114], [4.685, 5.792, 8.726], [0.396, 0.261, 6.08], [1.376, 3.393, 10.4], [2.692, 3.988, 14.204], [2.661, 4.949, 5.646], [9.754, 5.168, 9.019], [0.123, 4.007, 5.847], [4.411, 10.44, 15.258], [6.668, 2.363, 12.644], [4.01, 5.563, 12.584], [7.713, 7.533, 10.483], [7.172, 8.71, 6.528], [8.801, 4.725, 12.041], [3.135, 1.742, 11.044], [8.358, 9.813, 6.159], [4.127, 9.036, 6.034], [3.829, 6.07, 5.952], [2.122, 2.226, 5.652], [4.6, 6.784, 11.7], [4.617, 1.13, 10.783], [5.762, 9.239, 5.862], [9.703, 8.847, 9.382], [2.259, 0.458, 17.533], [8.777, 1.385, 16.444], [0.806, 9.535, 19.815], [3.896, 9.371, 22.11], [0.394, 5.49, 23.59], [2.143, 1.535, 23.213], [2.3, 7.908, 19.227], [7.391, 4.127, 22.12], [5.751, 5.148, 19.364], [2.144, 6.787, 23.218], [9.134, 5.538, 21.638], [7.396, 7.935, 23.645], [9.132, 0.287, 21.627], [0.394, 7.933, 23.64], [3.782, 9.218, 19.966], [0.394, 4.124, 22.115], [7.246, 9.6, 20.017], [7.474, 4.124, 15.27], [7.684, 4.547, 19.945], [5.647, 8.257, 21.829], [8.953, 3.154, 17.498], [2.143, 5.536, 21.634], [9.42, 5.667, 17.954], [9.012, 4.787, 16.251], [7.391, 2.682, 23.642], [7.393, 9.373, 22.11], [9.14, 3.011, 21.826], [9.074, 6.455, 19.617], [9.143, 8.257, 21.826], [0.393, 9.372, 22.111], [7.388, 0.24, 23.584], [0.695, 6.785, 19.809], [6.03, 10.081, 16.263], [9.067, 8.291, 18.462], [9.139, 1.536, 23.212], [5.642, 3.01, 21.828], [1.921, 0.938, 19.498], [5.645, 5.539, 21.636], [5.552, 10.312, 18.15], [2.043, 5.844, 17.748], [8.926, 2.842, 19.516], [0.134, 8.121, 15.898], [3.895, 0.237, 23.583], [2.145, 3.008, 21.823], [0.394, 2.68, 23.635], [9.256, 10.16, 19.295], [5.641, 0.288, 21.624], [3.894, 7.932, 23.64], [8.018, 9.749, 15.947], [2.144, 8.258, 21.826], [9.982, 2.567, 15.202], [5.645, 6.786, 23.223], [10.094, 0.063, 17.318], [6.024, 1.137, 19.686], [5.642, 1.533, 23.213], [2.172, 8.364, 17.331], [3.9, 1.434, 19.741], [0.386, 0.24, 23.583], [5.586, 8.384, 19.076], [6.94, 6.9, 19.43], [1.828, 4.856, 19.391], [7.494, 2.007, 20.609], [2.037, 2.94, 18.669], [10.442, 1.46, 19.666], [7.39, 5.49, 23.6], [9.142, 6.788, 23.222], [3.89, 2.68, 23.642], [3.894, 4.124, 22.117], [2.141, 0.285, 21.63], [0.06, 4.16, 20.035], [3.894, 5.49, 23.592], [3.831, 4.364, 19.92], [8.879, 8.188, 16.547], [5.864, 5.02, 17.373], [4.234, 6.867, 19.217], [4.948, 5.287, 15.039], [5.567, 2.678, 13.762], [8.065, 1.045, 18.419], [1.468, 6.708, 16.173], [4.025, 2.603, 16.559], [2.679, 6.619, 14.785], [0.31, 5.237, 15.45], [3.193, 0.985, 16.032], [7.944, 6.679, 15.941], [5.75, 2.989, 18.809], [3.914, 2.866, 18.506], [10.206, 4.361, 12.711], [6.102, 6.399, 16.2], [6.748, 1.542, 16.11], [1.565, 0.372, 14.985], [1.053, 9.675, 16.605], [5.738, 3.334, 15.65], [0.749, 3.697, 14.187]]}, "structure_after_r2SCAN": {"cell_angstrom": [10.5, 10.5, 29.0], "elements": "O O Si O O O O Si O O O Si O O O Si O Si Si O O O O O O O Si O Si Si O O O Si O O Si O Si O Si O O O O Si O O Si O Si O O O O Si O O Si O O Si Si O O Si Si O Si Si O O O Hf O Hf O Hf Hf Hf Hf Hf O O O O O Hf O O O O O O O Hf O Hf O Hf O Hf O O Hf O Hf O Hf O O O Hf O O O O Hf O O O O O Hf O Hf Hf O O O Hf O Hf O O O O Hf O Hf O O O O Ga O O O O O Ga O O O Ga O O Ga O Ga O O Ga Sn Sn", "tags": "011101100111100111110100110110010101000001100110000011000111101100001101111222121222221211121211222122211122121111222122121211211211111122222121111111111111111111111", "positions_angstrom": [[8.967, 6.445, 8.398], [9.998, 10.37, 13.277], [1.562, 1.89, 10.975], [5.01, 6.623, 10.07], [9.405, 0.626, 8.284], [8.294, 6.125, 12.61], [9.106, 4.898, 10.447], [9.169, 3.607, 6.529], [5.308, 5.463, 5.571], [5.807, 7.952, 16.683], [8.005, 8.84, 12.718], [7.522, 7.436, 12.064], [3.428, 7.812, 11.802], [7.286, 8.563, 8.162], [1.901, 3.538, 7.811], [1.052, 0.28, 13.321], [8.753, 0.162, 10.9], [2.001, 4.327, 9.198], [9.806, 10.443, 9.686], [2.773, 9.504, 9.898], [4.008, 9.13, 7.651], [3.577, 4.704, 9.359], [6.119, 5.39, 8.003], [0.86, 5.498, 9.072], [4.56, 10.196, 11.63], [7.598, 1.003, 13.048], [3.455, 10.267, 8.646], [7.682, 3.532, 12.15], [3.181, 9.34, 11.464], [6.698, 5.622, 6.451], [3.082, 10.198, 5.489], [0.65, 0.753, 10.239], [2.336, 0.606, 7.823], [8.568, 10.34, 12.479], [7.866, 4.524, 6.104], [1.15, 1.814, 12.619], [9.377, 0.523, 6.657], [7.292, 7.122, 6.096], [1.704, 3.716, 6.209], [3.676, 7.601, 5.355], [1.979, 0.696, 6.228], [1.951, 9.84, 12.383], [5.949, 7.282, 12.415], [3.804, 6.419, 7.535], [4.608, 0.813, 9.169], [3.591, 5.281, 13.979], [5.911, 1.937, 11.178], [8.884, 2.026, 6.205], [8.414, 7.812, 9.073], [9.402, 3.874, 8.114], [4.685, 5.792, 8.726], [0.396, 0.261, 6.08], [1.386, 3.366, 10.37], [2.763, 3.854, 14.023], [2.661, 4.949, 5.646], [9.754, 5.168, 9.019], [0.123, 4.007, 5.847], [4.47, 10.352, 15.001], [6.695, 2.319, 12.57], [4.057, 5.447, 12.408], [7.715, 7.517, 10.475], [7.172, 8.71, 6.528], [8.802, 4.686, 12.012], [3.153, 1.722, 11.03], [8.358, 9.813, 6.159], [4.127, 9.036, 6.034], [3.829, 6.07, 5.952], [2.122, 2.226, 5.652], [4.623, 6.749, 11.651], [4.628, 1.091, 10.779], [5.762, 9.239, 5.862], [9.713, 8.829, 9.359], [2.371, 0.307, 17.316], [8.845, 1.26, 16.179], [0.918, 9.397, 19.531], [4.004, 9.223, 21.819], [0.502, 5.342, 23.298], [2.251, 1.387, 22.922], [2.4, 7.77, 18.969], [7.499, 3.979, 21.829], [5.862, 5.021, 19.092], [2.252, 6.639, 22.927], [9.242, 5.389, 21.347], [7.504, 7.787, 23.353], [9.24, 0.138, 21.335], [0.502, 7.785, 23.349], [3.885, 9.07, 19.689], [0.501, 3.976, 21.824], [7.344, 9.462, 19.731], [7.588, 3.945, 14.99], [7.778, 4.413, 19.678], [5.755, 8.109, 21.538], [9.005, 3.034, 17.221], [2.251, 5.388, 21.343], [9.504, 5.535, 17.721], [9.058, 4.702, 16.02], [7.499, 2.534, 23.351], [7.501, 9.225, 21.819], [9.248, 2.863, 21.535], [9.174, 6.345, 19.364], [9.251, 8.109, 21.535], [0.501, 9.224, 21.82], [7.496, 0.092, 23.293], [0.79, 6.652, 19.548], [6.093, 9.97, 15.986], [9.168, 8.165, 18.193], [9.247, 1.388, 22.921], [5.75, 2.862, 21.537], [2.017, 0.819, 19.246], [5.753, 5.391, 21.345], [5.644, 10.183, 17.877], [2.156, 5.719, 17.495], [9.03, 2.721, 19.231], [0.215, 8.01, 15.65], [4.003, 0.089, 23.292], [2.253, 2.859, 21.532], [0.502, 2.532, 23.344], [9.35, 10.039, 19.023], [5.749, 0.139, 21.333], [4.002, 7.784, 23.349], [8.084, 9.635, 15.686], [2.252, 8.109, 21.535], [10.117, 2.355, 14.983], [5.753, 6.638, 22.931], [10.167, -0.066, 17.056], [6.136, 1.011, 19.406], [5.75, 1.385, 22.922], [2.258, 8.226, 17.072], [4.008, 1.302, 19.495], [0.494, 0.092, 23.292], [5.688, 8.254, 18.793], [7.04, 6.77, 19.137], [1.921, 4.72, 19.117], [7.605, 1.871, 20.334], [2.125, 2.806, 18.415], [10.536, 1.326, 19.394], [7.498, 5.342, 23.309], [9.25, 6.639, 22.931], [3.998, 2.531, 23.351], [4.002, 3.976, 21.826], [2.249, 0.136, 21.339], [0.158, 4.026, 19.752], [4.002, 5.341, 23.301], [3.943, 4.222, 19.634], [8.965, 8.094, 16.287], [6.058, 4.889, 17.088], [4.358, 6.72, 18.922], [5.011, 5.188, 14.841], [5.556, 2.622, 13.645], [8.155, 0.916, 18.158], [1.541, 6.609, 15.952], [4.093, 2.5, 16.352], [2.731, 6.499, 14.559], [0.389, 5.108, 15.296], [3.275, 0.894, 15.814], [8.025, 6.575, 15.706], [5.859, 2.861, 18.505], [4.006, 2.731, 18.278], [10.206, 4.298, 12.657], [6.176, 6.306, 15.922], [6.805, 1.422, 15.901], [1.645, 0.282, 14.838], [1.144, 9.561, 16.384], [5.837, 3.248, 15.527], [0.829, 3.58, 14.045]]}, "run_times": ["melt and quench of 2 cells with the learned potential PET-MAD, 64 runs (165 atoms): 4,170 to 7,216 s each on 4 vCPUs (AMD EPYC).", "r²SCAN relaxation, 128 runs (165 atoms): 129 to 1,462 s each on 16 vCPUs (AMD EPYC, Intel Xeon).", "HSE06 single point, 4 runs (165 atoms): 573 to 1,313 s each on 16 vCPUs (AMD EPYC, Intel Xeon)."]}